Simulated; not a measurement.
{"formula": "NaHAt", "space_group": "P-1", "property": "band gap", "method": {"name": "HSE06, without phonons or spin–orbit coupling, but for the values that name the coupling", "program": "dft", "known_error": "We have no test against measurement on compounds of At, and in our tests on ten ionic halides to which it gave 4 to 6 eV, HSE06 was 1.1 to 2.6 eV narrower than the measured band gap."}, "notes": ["The change that spin–orbit coupling makes to the gap is from HSE06 made self-consistent with it.", "The remaining notes are on the crystal's structure and ground state.", "Nearly all the compounds of At from which the hull is built are copies of like elements' compounds, so a missing competing phase is likelier than usual.", "Spin–orbit coupling, left out unless a result names it, is strong in At. In our r²SCAN tests it raised four astatides' formation energies by 0.2 eV per At atom, lowered KAtF₄'s by as much, and narrowed the astatides' gaps by up to 0.9 eV."], "structure": {"cell": {"a": 5.326, "b": 5.673, "c": 6.608, "alpha": 88.06, "beta": 89.66, "gamma": 62.95}, "sites": [["Na", "2i", 0.1585, 0.1902, 0.245], ["H", "2i", 0.4768, 0.5574, 0.0339], ["At", "2i", 0.1661, 0.172, 0.744]], "relaxed_in": "r²SCAN+rVV10", "starting_structure": "a guess, made by putting other elements into another crystal's structure, with its cell estimated from like compounds, by learned potentials and a fit to DFT's volumes"}, "values": {"band_gap_eV": 4.13, "gap_type": "direct", "valence_top_at": "Γ", "conduction_bottom_at": "Γ", "least_direct_gap_eV": 4.13, "band_gap_with_spin_orbit_eV": 3.32, "least_direct_gap_with_spin_orbit_eV": 3.32}, "ground_state": {"method": "r²SCAN+rVV10", "program": "dft", "energy_above_hull_meV_per_atom": 52, "band_gap_eV": 3.79, "band_gap_with_spin_orbit_eV": 3.06, "magnetic_order": "none"}, "run_times": {"this_property": ["HSE06 single point with band energies (6 atoms, 48 k-points, bands at 5 k-points): 33 s on 16 vCPUs (Intel Xeon).", "HSE06 single point (6 atoms, 24 k-points): 8 s on 16 vCPUs (Intel Xeon).", "HSE06+SOC single point (6 atoms, 24 k-points): 1.8 min on 16 vCPUs (Intel Xeon).", "Together these used 39 vCPU-minutes."]}}